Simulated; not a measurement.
{"formula": "Zr8Sn4CN3", "space_group": "P-3m1", "property": "relaxed structure and formation energy", "method": {"name": "r²SCAN", "program": "dft", "known_error": "On alloys and other crystals with few anions or none in our tests, it missed measured formation enthalpies by 0.05 eV per atom and volumes by 1.5% on average. Its competing phases and elements may have used any of our builds. Put on one zero, their energies agreed within 0.13 meV per atom in nine of ten, but about one magnetic run in fifty ended in another state."}, "notes": ["A learned potential took the relaxation's first steps, and DFT finished it. No distortion of lower symmetry was looked for, except any that an order of spins or orbitals brings, so the crystal may be unstable against one.", "The values with spin–orbit coupling rest on a further run, with no atom moved. All the others leave it out.", "The hull is built from a list of measured and predicted phases of these elements, in the same method. Most of those were relaxed by a learned potential and then loosely by DFT, which in a few left the potential's cell as it was.", "In our tests the cohesive energies of 22 transition metals missed by 0.4 eV per atom on average, and a compound carries its elements' errors in proportion.", "The states at the Fermi level are averaged over about 0.1 eV.", "A label such as Zr1 counts that element's sites, in the structure's order.", "Our list of phases has no other structure of this formula, so none was compared."], "values": {"formation_energy_eV_per_atom": -1.132, "energy_above_hull_meV_per_atom": 43, "cohesive_energy_eV_per_atom": 6.17, "band_gap_eV": 0.0, "states_at_fermi_level_per_eV_per_atom": 0.38, "unenhanced_sommerfeld_coefficient_mJ_per_K2_per_mol_of_atoms": 0.91, "density_g_per_cm3": 7.47, "volume_Å3_per_atom": 17.5, "magnetic_order": "none", "formation_energy_with_spin_orbit_eV_per_atom": -1.133, "band_gap_with_spin_orbit_eV": 0.0, "states_at_fermi_level_with_spin_orbit_per_eV_per_atom": 0.38, "dimensions_of_bonding": 3, "is_polar": false, "nearest_neighbours_Å": {"Zr–N": 2.29, "Zr–C": 2.3, "Zr–Sn": 3.08}, "neighbours": {"Zr1": "3 C at 2.30 Å, 3 Sn at 3.09 Å and 9 Zr (3 at 3.18 and 6 at 3.32 Å)", "Zr2, Zr3 and Zr4": "3 N at 2.29 Å, 3 Sn at 3.08 Å and 9 Zr at 3.14 to 3.32 Å", "Sn1 and Sn2": "6 Zr at 3.08 to 3.09 Å and 6 Sn at 3.32 Å [anticuboctahedron]", "C": "6 Zr at 2.30 Å [CZr₆ octahedron]", "N1 and N2": "6 Zr at 2.29 Å [NZr₆ octahedron, angles 87 to 93°]"}, "lowest_mixture_of_other_formulas": [{"formula": "ZrN", "space_group": "P6_3/mmc", "share_of_atoms": 0.375, "formation_energy_eV_per_atom": -1.953, "structure_is_from": "our own calculations"}, {"formula": "Zr5Sn4", "space_group": "P6_3/mcm", "share_of_atoms": 0.281, "formation_energy_eV_per_atom": -0.65, "structure_is_from": "the Materials Project"}, {"formula": "Zr2SnC", "space_group": "P6_3/mmc", "share_of_atoms": 0.25, "formation_energy_eV_per_atom": -0.879, "structure_is_from": "the Materials Project"}, {"formula": "ZrSn2", "space_group": "Fddd", "share_of_atoms": 0.094, "formation_energy_eV_per_atom": -0.434, "structure_is_from": "the Materials Project"}], "energy_above_that_mixture_meV_per_atom": 43}, "structure": {"cell": {"a": 3.323, "c": 29.271}, "sites": [["Zr", "2d", "1/3", "2/3", 0.0432], ["Zr", "2d", "1/3", "2/3", 0.2081], ["Zr", "2d", "1/3", "2/3", 0.5425], ["Zr", "2d", "1/3", "2/3", 0.7068], ["Sn", "2d", "1/3", "2/3", 0.3753], ["Sn", "2d", "1/3", "2/3", 0.874], ["C", "1a", 0, 0, 0], ["N", "1b", 0, 0, 0.5], ["N", "2c", 0, 0, 0.2505]], "relaxed_in": "r²SCAN", "before_relaxation": {"source": "a calculated one, made by putting other elements into a structure from the Materials Project or the Crystallography Open Database and relaxing it with the learned potential PET-OMat", "space_group": "P-3m1", "cell": {"a": 3.347, "c": 29.087}, "sites": [["Zr", "2d", "1/3", "2/3", 0.043], ["Zr", "2d", "1/3", "2/3", 0.2087], ["Zr", "2d", "1/3", "2/3", 0.5424], ["Zr", "2d", "1/3", "2/3", 0.7064], ["Sn", "2d", "1/3", "2/3", 0.3756], ["Sn", "2d", "1/3", "2/3", 0.8736], ["C", "1a", 0, 0, 0], ["N", "1b", 0, 0, 0.5], ["N", "2c", 0, 0, 0.251]]}}, "notes_on_the_results": {"notes": ["Through its 3 C, Zr1 shares edges with 3 Zr, and corners with 9 Zr (Zr–C–Zr 93 to 180°). Through their 3 N, Zr2 to Zr4 each share edges with 3 Zr, and corners with 9 Zr (Zr–N–Zr 93 to 180°). That count leaves out Sn.", "The formation energy is relative to ω-Zr (lower in r²SCAN than its usual form), grey Sn, graphite and N₂ molecules.", "The ZrN in the mixture lies 16 meV per atom below a measured form, which is in space group Fm-3m (COD 1538058).", "No lower state came from starting with parallel spins."]}, "run_times": {"relaxation_and_ground_state": ["The learned potential PET-MAD, first guess at the structure, which DFT may not use (16 atoms): 11 s on 4 vCPUs (AMD EPYC).", "r²SCAN single point, 3 runs (16 atoms): from 9 s (49 k-points, spin-polarised) to 22 s (144 k-points, spin-polarised, light settings) on 4 vCPUs, summing to 46 s.", "r²SCAN single point, 2 runs (16 atoms): 10 s (441 k-points) and 11 s (144 k-points, spin-polarised, light settings) on 16 vCPUs.", "r²SCAN relaxation (16 atoms, 144 k-points, 5 steps): 92 s on 4 vCPUs (AMD EPYC 7571).", "r²SCAN single point with band energies (16 atoms, 225 k-points, bands at 107 k-points): 34 s on 4 vCPUs (Intel Xeon 6975P-C).", "r²SCAN single point with density of states (16 atoms, 81 k-points, 648-point k-mesh for the density of states): 13 s on 4 vCPUs (Intel Xeon 6975P-C).", "r²SCAN+SOC single point with density of states (16 atoms, 81 k-points, 648-point k-mesh for the density of states): 4 s on one H100 GPU.", "Together these used 19 vCPU-minutes and 4 s of an H100."]}}